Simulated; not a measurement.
{"formula": "Sc4Mg3", "space_group": "I4/mmm", "property": "plasma frequency and Fermi velocity", "method": {"name": "r²SCAN", "program": "The DFT code and BoltzTraP2 26.3.1", "known_error": "In our tests on 28 metals, its plasma frequencies missed the measured ones by 13% in the median and were mostly too high, most of all in the magnets Fe and FeSn, at 1.7 and 2.6 times the measured."}, "notes": ["BoltzTraP2 interpolated the bands from 1113 irreducible k-points. The sums over the Fermi surface are at 300 K, without spin–orbit coupling. The plasma frequency is Drude's, unscreened. All electrons are taken to have one mean free path λ, which isn't calculated. Correlations that make electrons heavier are left out.", "These are the figures of the magnetic order that is given, and can change much with that order.", "The remaining notes are on the crystal's structure and ground state.", "r²SCAN can give a metal moments that are too large, or that the real one lacks, and can choose the wrong order."], "caution": "The crystal's structure or ground state is in some doubt; see the notes after the results.", "values": {"plasma_frequency_eV": 3.04, "rms_fermi_velocity_1e5_m_per_s": 4.08, "resistivity_times_mean_free_path_1e-16_ohm_m2": 24.6, "lowest_plasma_frequency_eV": 0.6, "highest_plasma_frequency_eV": 3.7, "resistivity_times_mean_free_path_along_best_axis_1e-16_ohm_m2": 16.7, "resistivity_times_mean_free_path_along_worst_axis_1e-16_ohm_m2": 432}, "structure": {"cell": {"a": 3.275, "c": 31.203}, "sites": [["Sc", "4e", 0, 0, 0.1435], ["Sc", "4e", 0, 0, 0.4281], ["Mg", "2a", 0, 0, 0], ["Mg", "4e", 0, 0, 0.2837]], "relaxed_in": "r²SCAN", "starting_structure": "a calculated one from the Alexandria database"}, "ground_state": {"method": "r²SCAN", "program": "dft", "energy_above_hull_meV_per_atom": 0, "magnetic_order": "antiferromagnetic", "kind_of_order_is_decided_in_this_method": false}, "notes_on_the_results": {"notes": ["The plasma frequency is 3.70 eV in the ab plane and 0.60 along c, with a root mean square of 3.04. On their own k-mesh, these sums have 0.51 states per eV and atom at the Fermi level.", "The resistivity times λ is 16.7 × 10⁻¹⁶ Ω m² in the ab plane and 432 along c, with a harmonic mean of 24.6.", "The remaining notes are on the crystal's structure and ground state.", "The magnetic order is undecided, since the lowest states are too close to rank with confidence."]}, "run_times": {"this_property": ["r²SCAN single point with band energies, 10 runs (14 atoms, 256 k-points, spin-polarised): from 18 s (bands at 36 k-points) to 52 s (bands at 450 k-points) on 16 vCPUs (AMD EPYC), summing to 6.7 min.", "BoltzTraP2, band interpolation and Boltzmann transport, 5 runs (14 atoms, 24 bands): from 5 s (36 irreducible k-points) to 14 s (1,113 irreducible k-points) on 4 vCPUs (AMD EPYC), summing to 39 s.", "Together these used 1.8 vCPU-hours."]}}